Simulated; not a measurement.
{"formula": "Cr2RhPuO8", "space_group": "Cmmm", "property": "refractive index and optical absorption", "method": {"name": "r²SCAN+U by independent particles, moved to HSE06's gap, without excitons, local fields, phonons or spin–orbit coupling", "program": "dft"}, "notes": ["Coordinates of k are in the reciprocal axes of the conventional cell.", "The remaining notes are on the crystal's structure and ground state.", "A partly filled 5f shell has several states in r²SCAN, and a calculation can end in one that is up to 0.1 eV per atom above the lowest, with another gap and another ranking of the magnetic orders.", "r²SCAN puts the filled 5f levels of plutonium too high and the empty ones too low, so the real gap may be much wider than r²SCAN's, as it was by 1.5 to 2 eV in our tests of three dioxides.", "The magnetic orders were compared without spin–orbit coupling, which is strong on Rh, and can change which is lowest.", "r²SCAN+U can choose the wrong magnetic order, or give one to a crystal that really has none."], "caution": "Some of these results are doubtful; see the notes after them.", "values": {"refractive_index_at_589_nm": null, "onset_of_direct_absorption_at_1_per_μm_eV": null}, "structure": {"cell": {"a": 6.498, "b": 6.624, "c": 6.112}, "sites": [["Cr", "4k", 0, 0, 0.2408], ["Rh", "2b", 0.5, 0, 0], ["Pu", "2c", 0.5, 0, 0.5], ["O", "4g", 0.1957, 0, 0], ["O", "4h", 0.1834, 0, 0.5], ["O", "8n", 0, 0.2955, 0.2418]], "relaxed_in": "r²SCAN+U (U = 1 eV on Cr)", "starting_structure": "a calculated one from the Alexandria database"}, "ground_state": {"method": "r²SCAN+U", "program": "dft", "energy_above_hull_meV_per_atom": 62, "magnetic_order": "ferrimagnetic"}, "notes_on_the_results": {"notes": ["The unshifted direct gap is under 0.15 eV. The dipoles grow as one over that gap, and a shift doesn't shrink them, so the absorption near the edge can be far too high. So none of the figures in these notes is given as a value.", "Optical spectrum by independent particles, in the DFT code with r²SCAN+U, without excitons, local fields, phonons or spin–orbit coupling. Every transition is moved up by 0.95 eV, which makes the least direct gap 1.05 eV, as in HSE06. The band gap in HSE06 is 0.90 eV, and without phonons nothing is absorbed between the two.", "The transition across r²SCAN+U's least direct gap, at the zone-boundary point k = (0.5, 0.5, 0.5), is forbidden or nearly so: its Kane energy 2|p|²/m is under 0.01 eV. No transition at that point up to 3.0 eV higher has a mean Kane energy of 1 eV.", "Averaged over polarisations, absorption reaches 1 per μm (10⁴ cm⁻¹) at 1.11 eV, which is 0.21 eV above the band gap of 0.90 eV, and 10 per μm at 1.28 eV. At 589 nm (2.10 eV) it is 30 per μm.", "Some polarisation reaches 1 per μm at 1.08 eV, and at 1.20 eV all of them do, a spread of 0.12 eV. By axis, it is first reached at 1.20 eV along a, 1.08 eV along b and 1.09 eV along c.", "Up to 8 eV, the mean ε₂, smoothed by 0.1 eV, has peaks of 19 at 1.5 eV, 6.9 at 3.1 eV and 7.9 at 5.9 eV.", "With the ions held, the mean permittivity is 11.86 in the static limit, for a long-wave index of 3.44 and a birefringence of 1.287. At 589 nm the mean refractive index is 2.45 (1.97 along a, 2.93 along b and 3.16 along c), with a birefringence of 1.192. That photon's energy lies above the direct gap, so the index there is the real part of a complex one, and can change fast with the wavelength. The mean index doesn't rise from 656 nm to 486, where it is 2.64 and 2.51, so it has no Abbe number.", "Sunlight (AM1.5G) offers 52.1 mA/cm² above the band gap of 0.90 eV, of which a film 500 nm thick on a mirror, with no reflection at its front, absorbs 43.5 by direct transitions. With only the radiative loss of a perfect absorber with that gap, the film's efficiency would be 24.5%.", "The shift exceeds the gap that it corrects, so the strength of the absorption near the edge is uncertain. In a magnet one shift for all transitions is crude, and those within an ion's own shell, which colour many such crystals, are missing. With Pu, spin–orbit coupling could lower the edge by anything from almost nothing to about 1.2 eV, and no value from this spectrum is corrected for that. If p, d or f levels of Pu form a band edge, spin–orbit coupling mixes them, which can brighten a weak or forbidden transition, though not one that parity forbids, and can shrink the spread between polarisations. r²SCAN+U misplaces the f levels of Pu, so the transitions from or to them are unreliable.", "HSE06 can hold up moments and open a false gap in a compound of a 4d or 5d metal that is really a metal, as many ruthenates and molybdates are.", "The remaining notes are on the crystal's structure and ground state.", "The ground state's moments on plutonium are the spins alone, without the orbital moments that spin–orbit coupling brings. The real moments on plutonium, and their order, may be quite different, or they may vanish."], "on_the_method": {"known_error": "Our tests don't cover a spectrum that fails its checks."}}, "run_times": {"this_property": ["HSE06 single point with band energies, 2 runs (12 atoms, 64 k-points, bands at 3 k-points, spin-polarised): 1.8 to 2.1 min each on 16 vCPUs (Intel Xeon).", "PBEsol+U single point, 7 runs (12 atoms, 32 k-points, spin-polarised): 19 to 32 s each on 4 vCPUs (Intel Xeon), summing to 2.8 min.", "PBEsol+U search for the lowest filling of the orbitals (12 atoms, 32 k-points, spin-polarised, light settings): 2.1 min on 4 vCPUs (Intel Xeon).", "r²SCAN+U single point with independent-particle optics, 2 runs (12 atoms, 640 k-points, spin-polarised): 60 s (1 k-point for the optics, 42 empty bands) and 10 min (59 empty bands, k·p interpolation between the k-points) on 16 vCPUs (Intel Xeon).", "Together these used 4.4 vCPU-hours."]}}